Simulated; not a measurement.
{"series": "Core levels after adsorption of BuNH2 on hydroxylated crystalline oxides", "what_changes": "the oxide", "about": "These values are gathered from the members' own records, and the series may have further members that aren't given here. A pair of members is compared in the methods that have both. The methods disagree on it if two put it in opposite orders, each by more than any stated margin, and it's otherwise too close to tell if one is within that margin. Signs are counted likewise. A percentage is null where the mean size is within the margin. Agreement between methods doesn't show that they're right.", "quantities": [{"quantity": "N 1s binding energy from the clean face's vacuum level, in eV", "methods_and_checks": ["Plane-wave PAW DFT in VASP 6.6.1, as the difference of total energies with and without a core hole, corrected on a surface for the hole's periodic images. Each functional takes the same structure, which r²SCAN+rVV10 in our DFT code relaxed, mostly from a learned potential's proposal. Each element's binding energies are tied to one measured line, so the functionals' agreement on their size shows little, and it's their changes between members that test them. The runs have a frozen core, and on our test molecules r²SCAN's 2p shifts of Al, Si, P and S were on average 6 to 7% larger than all-electron PySCF's, by up to 0.6 eV, and some metals' were off by as large a share or more. A small shift whose initial- and final-state parts nearly cancel can be off by a larger one. A member with unlike atoms of an element gives the sort that its note names. Unless the quantity names an element, that atom can be of another element from one member to the next, as the one that binds comes first. Outside metals each face has its own zero, its vacuum level, so a change of binding energy between faces includes that of their potentials, and spectra wouldn't show it as it stands. Members can differ in their site and coverage, and their own records have the known errors."], "members": [{"member": "hydroxylated α-Al₂O₃(0001), with 15.3 bridging OH per nm²", "note": "1s of N in BuNH2 (which has no bond to the surface), bonded to 2 H and C", "r²SCAN": 403.86, "HSE06": 403.89, "PBEsol": 403.88}, {"member": "α-cristobalite SiO₂(101) with 4.9 single silanols per nm²", "note": "1s of N in BuNH2 (which has no bond to the surface), bonded to 2 H and C; its sort is unchecked against measurements", "r²SCAN": 405.33, "HSE06": 405.35, "PBEsol": 405.35}, {"member": "hydroxylated anatase TiO₂(001), with 4.7 terminal OH per nm²", "note": "1s of N in BuNH2, bonded to 2 H and C, and to Ti of the surface", "r²SCAN": 405.31, "HSE06": 405.42, "PBEsol": 405.28}, {"member": "hydroxylated monoclinic ZrO₂(-111), with 4.5 bridging OH per nm²", "note": "1s of N in BuNH2, bonded to 2 H and C, and to Zr of the surface; its sort is unchecked against measurements", "r²SCAN": 404.1, "HSE06": 404.17, "PBEsol": 404.12}, {"member": "hydroxylated monoclinic HfO₂(-111), with 2.3 terminal OH and 2.3 bridging OH per nm²", "note": "1s of N in BuNH2, bonded to 2 H and C, and to Hf of the surface; its sort is unchecked against measurements", "r²SCAN": 404.56, "HSE06": 404.61, "PBEsol": 404.55}], "agreement": {"margin": 0.1, "all methods": {"on_each_member's_sign": {"agree": 5, "disagree": 0}, "on_each_pair's_order": {"agree": 9, "disagree": 0, "too_close_to_tell": 1}}, "HSE06 against r²SCAN": {"on_each_member's_sign": {"agree": 5, "disagree": 0}, "on_each_pair's_order": {"agree": 9, "disagree": 0, "too_close_to_tell": 1}, "mean_difference": 0.056, "mean_absolute_difference_as_percent_of_the_mean_size": 0.0, "mean_absolute_difference_in_changes_between_members_as_percent_of_their_mean_size": 5.3}, "PBEsol against r²SCAN": {"on_each_member's_sign": {"agree": 5, "disagree": 0}, "on_each_pair's_order": {"agree": 9, "disagree": 0, "too_close_to_tell": 1}, "mean_difference": 0.004, "mean_absolute_difference_as_percent_of_the_mean_size": 0.0, "mean_absolute_difference_in_changes_between_members_as_percent_of_their_mean_size": 3.1}}}, {"quantity": "shift from free BuNH2's N bonded to 2 H and C, in eV", "methods_and_checks": ["Plane-wave PAW DFT in VASP 6.6.1, as the difference of total energies with and without a core hole, corrected on a surface for the hole's periodic images. Each functional takes the same structure, which r²SCAN+rVV10 in our DFT code relaxed, mostly from a learned potential's proposal. Each element's binding energies are tied to one measured line, so the functionals' agreement on their size shows little, and it's their changes between members that test them. The runs have a frozen core, and on our test molecules r²SCAN's 2p shifts of Al, Si, P and S were on average 6 to 7% larger than all-electron PySCF's, by up to 0.6 eV, and some metals' were off by as large a share or more. A small shift whose initial- and final-state parts nearly cancel can be off by a larger one. A member with unlike atoms of an element gives the sort that its note names. Unless the quantity names an element, that atom can be of another element from one member to the next, as the one that binds comes first. Outside metals each face has its own zero, its vacuum level, so a change of binding energy between faces includes that of their potentials, and spectra wouldn't show it as it stands. Members can differ in their site and coverage, and their own records have the known errors."], "members": [{"member": "hydroxylated α-Al₂O₃(0001), with 15.3 bridging OH per nm²", "note": "1s of N in BuNH2 (which has no bond to the surface), bonded to 2 H and C; counted from free BuNH2's N bonded to 2 H and C", "r²SCAN": -0.89, "HSE06": -0.9, "PBEsol": -0.91}, {"member": "α-cristobalite SiO₂(101) with 4.9 single silanols per nm²", "note": "1s of N in BuNH2 (which has no bond to the surface), bonded to 2 H and C; counted from free BuNH2's N bonded to 2 H and C; its sort is unchecked against measurements", "r²SCAN": 0.58, "HSE06": 0.57, "PBEsol": 0.55}, {"member": "hydroxylated anatase TiO₂(001), with 4.7 terminal OH per nm²", "note": "1s of N in BuNH2, bonded to 2 H and C, and to Ti of the surface; counted from free BuNH2's N bonded to 2 H and C", "r²SCAN": 0.56, "HSE06": 0.63, "PBEsol": 0.49}, {"member": "hydroxylated monoclinic ZrO₂(-111), with 4.5 bridging OH per nm²", "note": "1s of N in BuNH2, bonded to 2 H and C, and to Zr of the surface; counted from free BuNH2's N bonded to 2 H and C; its sort is unchecked against measurements", "r²SCAN": -0.65, "HSE06": -0.62, "PBEsol": -0.68}, {"member": "hydroxylated monoclinic HfO₂(-111), with 2.3 terminal OH and 2.3 bridging OH per nm²", "note": "1s of N in BuNH2, bonded to 2 H and C, and to Hf of the surface; counted from free BuNH2's N bonded to 2 H and C; its sort is unchecked against measurements", "r²SCAN": -0.2, "HSE06": -0.18, "PBEsol": -0.25}], "agreement": {"margin": 0.1, "all methods": {"on_each_member's_sign": {"agree": 5, "disagree": 0}, "on_each_pair's_order": {"agree": 9, "disagree": 0, "too_close_to_tell": 1}}, "HSE06 against r²SCAN": {"on_each_member's_sign": {"agree": 5, "disagree": 0}, "on_each_pair's_order": {"agree": 9, "disagree": 0, "too_close_to_tell": 1}, "mean_difference": 0.02, "mean_absolute_difference_as_percent_of_the_mean_size": 4.9, "mean_absolute_difference_in_changes_between_members_as_percent_of_their_mean_size": 4.8}, "PBEsol against r²SCAN": {"on_each_member's_sign": {"agree": 5, "disagree": 0}, "on_each_pair's_order": {"agree": 9, "disagree": 0, "too_close_to_tell": 1}, "mean_difference": -0.04, "mean_absolute_difference_as_percent_of_the_mean_size": 6.9, "mean_absolute_difference_in_changes_between_members_as_percent_of_their_mean_size": 2.9}}}, {"quantity": "C 1s binding energy from the clean face's vacuum level, in eV", "methods_and_checks": ["Plane-wave PAW DFT in VASP 6.6.1, as the difference of total energies with and without a core hole, corrected on a surface for the hole's periodic images. Each functional takes the same structure, which r²SCAN+rVV10 in our DFT code relaxed, mostly from a learned potential's proposal. Each element's binding energies are tied to one measured line, so the functionals' agreement on their size shows little, and it's their changes between members that test them. The runs have a frozen core, and on our test molecules r²SCAN's 2p shifts of Al, Si, P and S were on average 6 to 7% larger than all-electron PySCF's, by up to 0.6 eV, and some metals' were off by as large a share or more. A small shift whose initial- and final-state parts nearly cancel can be off by a larger one. A member with unlike atoms of an element gives the sort that its note names. Unless the quantity names an element, that atom can be of another element from one member to the next, as the one that binds comes first. Outside metals each face has its own zero, its vacuum level, so a change of binding energy between faces includes that of their potentials, and spectra wouldn't show it as it stands. Members can differ in their site and coverage, and their own records have the known errors."], "members": [{"member": "hydroxylated α-Al₂O₃(0001), with 15.3 bridging OH per nm²", "note": "1s of C in BuNH2 (which has no bond to the surface), bonded to 2 H, N and C", "r²SCAN": 290.38, "HSE06": 290.4, "PBEsol": 290.37}, {"member": "α-cristobalite SiO₂(101) with 4.9 single silanols per nm²", "note": "1s of C in BuNH2 (which has no bond to the surface), bonded to 2 H, N and C; its sort is unchecked against measurements", "r²SCAN": 291.32, "HSE06": 291.35, "PBEsol": 291.31}, {"member": "hydroxylated anatase TiO₂(001), with 4.7 terminal OH per nm²", "note": "1s of C in BuNH2, bonded to 2 H, N and C", "r²SCAN": 291.42, "HSE06": 291.5, "PBEsol": 291.38}, {"member": "hydroxylated monoclinic ZrO₂(-111), with 4.5 bridging OH per nm²", "note": "1s of C in BuNH2, bonded to 2 H, N and C; its sort is unchecked against measurements", "r²SCAN": 290.53, "HSE06": 290.57, "PBEsol": 290.51}, {"member": "hydroxylated monoclinic HfO₂(-111), with 2.3 terminal OH and 2.3 bridging OH per nm²", "note": "1s of C in BuNH2, bonded to 2 H, N and C; its sort is unchecked against measurements", "r²SCAN": 291.04, "HSE06": 291.1, "PBEsol": 291.01}], "agreement": {"margin": 0.1, "all methods": {"on_each_member's_sign": {"agree": 5, "disagree": 0}, "on_each_pair's_order": {"agree": 9, "disagree": 0, "too_close_to_tell": 1}}, "HSE06 against r²SCAN": {"on_each_member's_sign": {"agree": 5, "disagree": 0}, "on_each_pair's_order": {"agree": 9, "disagree": 0, "too_close_to_tell": 1}, "mean_difference": 0.046, "mean_absolute_difference_as_percent_of_the_mean_size": 0.0, "mean_absolute_difference_in_changes_between_members_as_percent_of_their_mean_size": 5.2}, "PBEsol against r²SCAN": {"on_each_member's_sign": {"agree": 5, "disagree": 0}, "on_each_pair's_order": {"agree": 9, "disagree": 0, "too_close_to_tell": 1}, "mean_difference": -0.022, "mean_absolute_difference_as_percent_of_the_mean_size": 0.0, "mean_absolute_difference_in_changes_between_members_as_percent_of_their_mean_size": 2.8}}}, {"quantity": "shift from free BuNH2's C bonded to 2 H, N and C, in eV", "methods_and_checks": ["Plane-wave PAW DFT in VASP 6.6.1, as the difference of total energies with and without a core hole, corrected on a surface for the hole's periodic images. Each functional takes the same structure, which r²SCAN+rVV10 in our DFT code relaxed, mostly from a learned potential's proposal. Each element's binding energies are tied to one measured line, so the functionals' agreement on their size shows little, and it's their changes between members that test them. The runs have a frozen core, and on our test molecules r²SCAN's 2p shifts of Al, Si, P and S were on average 6 to 7% larger than all-electron PySCF's, by up to 0.6 eV, and some metals' were off by as large a share or more. A small shift whose initial- and final-state parts nearly cancel can be off by a larger one. A member with unlike atoms of an element gives the sort that its note names. Unless the quantity names an element, that atom can be of another element from one member to the next, as the one that binds comes first. Outside metals each face has its own zero, its vacuum level, so a change of binding energy between faces includes that of their potentials, and spectra wouldn't show it as it stands. Members can differ in their site and coverage, and their own records have the known errors."], "members": [{"member": "hydroxylated α-Al₂O₃(0001), with 15.3 bridging OH per nm²", "note": "1s of C in BuNH2 (which has no bond to the surface), bonded to 2 H, N and C; counted from free BuNH2's C bonded to 2 H, N and C", "r²SCAN": -0.89, "HSE06": -0.89, "PBEsol": -0.94}, {"member": "α-cristobalite SiO₂(101) with 4.9 single silanols per nm²", "note": "1s of C in BuNH2 (which has no bond to the surface), bonded to 2 H, N and C; counted from free BuNH2's C bonded to 2 H, N and C; its sort is unchecked against measurements", "r²SCAN": 0.05, "HSE06": 0.06, "PBEsol": 0.0}, {"member": "hydroxylated anatase TiO₂(001), with 4.7 terminal OH per nm²", "note": "1s of C in BuNH2, bonded to 2 H, N and C; counted from free BuNH2's C bonded to 2 H, N and C", "r²SCAN": 0.16, "HSE06": 0.21, "PBEsol": 0.07}, {"member": "hydroxylated monoclinic ZrO₂(-111), with 4.5 bridging OH per nm²", "note": "1s of C in BuNH2, bonded to 2 H, N and C; counted from free BuNH2's C bonded to 2 H, N and C; its sort is unchecked against measurements", "r²SCAN": -0.74, "HSE06": -0.72, "PBEsol": -0.79}, {"member": "hydroxylated monoclinic HfO₂(-111), with 2.3 terminal OH and 2.3 bridging OH per nm²", "note": "1s of C in BuNH2, bonded to 2 H, N and C; counted from free BuNH2's C bonded to 2 H, N and C; its sort is unchecked against measurements", "r²SCAN": -0.22, "HSE06": -0.19, "PBEsol": -0.29}], "agreement": {"margin": 0.1, "all methods": {"on_each_member's_sign": {"agree": 3, "disagree": 0, "too_close_to_tell": 2}, "on_each_pair's_order": {"agree": 9, "disagree": 0, "too_close_to_tell": 1}}, "HSE06 against r²SCAN": {"on_each_member's_sign": {"agree": 4, "disagree": 0, "too_close_to_tell": 1}, "on_each_pair's_order": {"agree": 10, "disagree": 0}, "mean_difference": 0.022, "mean_absolute_difference_as_percent_of_the_mean_size": 5.3, "mean_absolute_difference_in_changes_between_members_as_percent_of_their_mean_size": 4.2}, "PBEsol against r²SCAN": {"on_each_member's_sign": {"agree": 3, "disagree": 0, "too_close_to_tell": 2}, "on_each_pair's_order": {"agree": 9, "disagree": 0, "too_close_to_tell": 1}, "mean_difference": -0.062, "mean_absolute_difference_as_percent_of_the_mean_size": 15.0, "mean_absolute_difference_in_changes_between_members_as_percent_of_their_mean_size": 3.5}}}, {"quantity": "shift from free BuNH2's C bonded to 2 H and 2 C, in eV", "methods_and_checks": ["Plane-wave PAW DFT in VASP 6.6.1, as the difference of total energies with and without a core hole, corrected on a surface for the hole's periodic images. Each functional takes the same structure, which r²SCAN+rVV10 in our DFT code relaxed, mostly from a learned potential's proposal. Each element's binding energies are tied to one measured line, so the functionals' agreement on their size shows little, and it's their changes between members that test them. The runs have a frozen core, and on our test molecules r²SCAN's 2p shifts of Al, Si, P and S were on average 6 to 7% larger than all-electron PySCF's, by up to 0.6 eV, and some metals' were off by as large a share or more. A small shift whose initial- and final-state parts nearly cancel can be off by a larger one. A member with unlike atoms of an element gives the sort that its note names. Unless the quantity names an element, that atom can be of another element from one member to the next, as the one that binds comes first. Outside metals each face has its own zero, its vacuum level, so a change of binding energy between faces includes that of their potentials, and spectra wouldn't show it as it stands. Members can differ in their site and coverage, and their own records have the known errors."], "members": [{"member": "hydroxylated α-Al₂O₃(0001), with 15.3 bridging OH per nm²", "note": "1s of C in BuNH2 (which has no bond to the surface), bonded to 2 H and 2 C; counted from free BuNH2's C bonded to 2 H and 2 C (the one at 290.38 eV in r²SCAN, 1.52 and 1.53 Å from its heavy neighbours). Of its like atoms that share a line, only the one with the hole gives the shift. They differ in the gas, so a step to another member can include a change of atom.", "r²SCAN": -0.83, "HSE06": -0.84, "PBEsol": -0.87}, {"member": "α-cristobalite SiO₂(101) with 4.9 single silanols per nm²", "note": "1s of C in BuNH2 (which has no bond to the surface), bonded to 2 H and 2 C; counted from free BuNH2's C bonded to 2 H and 2 C (the one at 290.58 eV in r²SCAN, 1.52 and 1.52 Å from its heavy neighbours); its sort is unchecked against measurements. Of its like atoms that share a line, only the one with the hole gives the shift. They differ in the gas, so a step to another member can include a change of atom.", "r²SCAN": -0.35, "HSE06": -0.36, "PBEsol": -0.4}, {"member": "hydroxylated anatase TiO₂(001), with 4.7 terminal OH per nm²", "note": "1s of C in BuNH2, bonded to 2 H and 2 C; counted from free BuNH2's C bonded to 2 H and 2 C (the one at 290.58 eV in r²SCAN, 1.52 and 1.52 Å from its heavy neighbours). Of its like atoms that share a line, only the one with the hole gives the shift. They differ in the gas, so a step to another member can include a change of atom.", "r²SCAN": -0.13, "HSE06": -0.1, "PBEsol": -0.19}, {"member": "hydroxylated monoclinic ZrO₂(-111), with 4.5 bridging OH per nm²", "note": "1s of C in BuNH2, bonded to 2 H and 2 C; counted from free BuNH2's C bonded to 2 H and 2 C (the one at 290.58 eV in r²SCAN, 1.52 and 1.52 Å from its heavy neighbours); its sort is unchecked against measurements. Of its like atoms that share a line, only the one with the hole gives the shift. They differ in the gas, so a step to another member can include a change of atom.", "r²SCAN": -0.89, "HSE06": -0.89, "PBEsol": -0.95}, {"member": "hydroxylated monoclinic HfO₂(-111), with 2.3 terminal OH and 2.3 bridging OH per nm²", "note": "1s of C in BuNH2, bonded to 2 H and 2 C; counted from free BuNH2's C bonded to 2 H and 2 C (the one at 290.58 eV in r²SCAN, 1.52 and 1.52 Å from its heavy neighbours); its sort is unchecked against measurements. Of its like atoms that share a line, only the one with the hole gives the shift. They differ in the gas, so a step to another member can include a change of atom.", "r²SCAN": -0.37, "HSE06": -0.36, "PBEsol": -0.44}], "agreement": {"margin": 0.1, "all methods": {"on_each_member's_sign": {"agree": 4, "disagree": 0, "too_close_to_tell": 1}, "on_each_pair's_order": {"agree": 8, "disagree": 0, "too_close_to_tell": 2}}, "HSE06 against r²SCAN": {"on_each_member's_sign": {"agree": 4, "disagree": 0, "too_close_to_tell": 1}, "on_each_pair's_order": {"agree": 8, "disagree": 0, "too_close_to_tell": 2}, "mean_difference": 0.004, "mean_absolute_difference_as_percent_of_the_mean_size": 2.3, "mean_absolute_difference_in_changes_between_members_as_percent_of_their_mean_size": 5.0}, "PBEsol against r²SCAN": {"on_each_member's_sign": {"agree": 5, "disagree": 0}, "on_each_pair's_order": {"agree": 8, "disagree": 0, "too_close_to_tell": 2}, "mean_difference": -0.056, "mean_absolute_difference_as_percent_of_the_mean_size": 10.9, "mean_absolute_difference_in_changes_between_members_as_percent_of_their_mean_size": 3.5}}}, {"quantity": "shift from free BuNH2's C bonded to 3 H and C, in eV", "methods_and_checks": ["Plane-wave PAW DFT in VASP 6.6.1, as the difference of total energies with and without a core hole, corrected on a surface for the hole's periodic images. Each functional takes the same structure, which r²SCAN+rVV10 in our DFT code relaxed, mostly from a learned potential's proposal. Each element's binding energies are tied to one measured line, so the functionals' agreement on their size shows little, and it's their changes between members that test them. The runs have a frozen core, and on our test molecules r²SCAN's 2p shifts of Al, Si, P and S were on average 6 to 7% larger than all-electron PySCF's, by up to 0.6 eV, and some metals' were off by as large a share or more. A small shift whose initial- and final-state parts nearly cancel can be off by a larger one. A member with unlike atoms of an element gives the sort that its note names. Unless the quantity names an element, that atom can be of another element from one member to the next, as the one that binds comes first. Outside metals each face has its own zero, its vacuum level, so a change of binding energy between faces includes that of their potentials, and spectra wouldn't show it as it stands. Members can differ in their site and coverage, and their own records have the known errors."], "members": [{"member": "hydroxylated α-Al₂O₃(0001), with 15.3 bridging OH per nm²", "note": "1s of C in BuNH2 (which has no bond to the surface), bonded to 3 H and C; counted from free BuNH2's C bonded to 3 H and C", "r²SCAN": -0.83, "HSE06": -0.83, "PBEsol": -0.88}, {"member": "α-cristobalite SiO₂(101) with 4.9 single silanols per nm²", "note": "1s of C in BuNH2 (which has no bond to the surface), bonded to 3 H and C; counted from free BuNH2's C bonded to 3 H and C; its sort is unchecked against measurements", "r²SCAN": -0.3, "HSE06": -0.3, "PBEsol": -0.34}, {"member": "hydroxylated anatase TiO₂(001), with 4.7 terminal OH per nm²", "note": "1s of C in BuNH2, bonded to 3 H and C; counted from free BuNH2's C bonded to 3 H and C", "r²SCAN": -0.32, "HSE06": -0.29, "PBEsol": -0.38}, {"member": "hydroxylated monoclinic ZrO₂(-111), with 4.5 bridging OH per nm²", "note": "1s of C in BuNH2, bonded to 3 H and C; counted from free BuNH2's C bonded to 3 H and C; its sort is unchecked against measurements", "r²SCAN": -1.08, "HSE06": -1.07, "PBEsol": -1.14}, {"member": "hydroxylated monoclinic HfO₂(-111), with 2.3 terminal OH and 2.3 bridging OH per nm²", "note": "1s of C in BuNH2, bonded to 3 H and C; counted from free BuNH2's C bonded to 3 H and C; its sort is unchecked against measurements", "r²SCAN": -0.42, "HSE06": -0.41, "PBEsol": -0.49}], "agreement": {"margin": 0.1, "all methods": {"on_each_member's_sign": {"agree": 5, "disagree": 0}, "on_each_pair's_order": {"agree": 8, "disagree": 0, "too_close_to_tell": 2}}, "HSE06 against r²SCAN": {"on_each_member's_sign": {"agree": 5, "disagree": 0}, "on_each_pair's_order": {"agree": 8, "disagree": 0, "too_close_to_tell": 2}, "mean_difference": 0.01, "mean_absolute_difference_as_percent_of_the_mean_size": 1.7, "mean_absolute_difference_in_changes_between_members_as_percent_of_their_mean_size": 3.4}, "PBEsol against r²SCAN": {"on_each_member's_sign": {"agree": 5, "disagree": 0}, "on_each_pair's_order": {"agree": 8, "disagree": 0, "too_close_to_tell": 2}, "mean_difference": -0.056, "mean_absolute_difference_as_percent_of_the_mean_size": 9.5, "mean_absolute_difference_in_changes_between_members_as_percent_of_their_mean_size": 3.4}}}, {"quantity": "shift from the substrate's own line, of a surface atom that the species has changed, in eV", "methods_and_checks": ["Plane-wave PAW DFT in VASP 6.6.1, as the difference of total energies with and without a core hole, corrected on a surface for the hole's periodic images. Each functional takes the same structure, which r²SCAN+rVV10 in our DFT code relaxed, mostly from a learned potential's proposal. Each element's binding energies are tied to one measured line, so the functionals' agreement on their size shows little, and it's their changes between members that test them. The runs have a frozen core, and on our test molecules r²SCAN's 2p shifts of Al, Si, P and S were on average 6 to 7% larger than all-electron PySCF's, by up to 0.6 eV, and some metals' were off by as large a share or more. A small shift whose initial- and final-state parts nearly cancel can be off by a larger one. A member with unlike atoms of an element gives the sort that its note names. Unless the quantity names an element, that atom can be of another element from one member to the next, as the one that binds comes first. Outside metals each face has its own zero, its vacuum level, so a change of binding energy between faces includes that of their potentials, and spectra wouldn't show it as it stands. Members can differ in their site and coverage, and their own records have the known errors."], "members": [{"member": "hydroxylated anatase TiO₂(001), with 4.7 terminal OH per nm²", "note": "2p3/2 of surface Ti bonded to 5 O, and to N of the species", "r²SCAN": -0.15, "HSE06": -0.22, "PBEsol": -0.12}, {"member": "hydroxylated monoclinic ZrO₂(-111), with 4.5 bridging OH per nm²", "note": "3d5/2 of surface Zr bonded to 6 O, and to N of the species; its sort is unchecked against measurements", "r²SCAN": 0.2, "HSE06": 0.22, "PBEsol": 0.18}, {"member": "hydroxylated monoclinic HfO₂(-111), with 2.3 terminal OH and 2.3 bridging OH per nm²", "note": "4f7/2 of surface Hf bonded to 6 O, and to N of the species; its sort is unchecked against measurements", "r²SCAN": 0.07, "HSE06": 0.08, "PBEsol": 0.06}], "agreement": {"margin": 0.1, "all methods": {"on_each_member's_sign": {"agree": 2, "disagree": 0, "too_close_to_tell": 1}, "on_each_pair's_order": {"agree": 3, "disagree": 0}}, "HSE06 against r²SCAN": {"on_each_member's_sign": {"agree": 2, "disagree": 0, "too_close_to_tell": 1}, "on_each_pair's_order": {"agree": 3, "disagree": 0}, "mean_difference": -0.0133, "mean_absolute_difference_as_percent_of_the_mean_size": 23.8, "mean_absolute_difference_in_changes_between_members_as_percent_of_their_mean_size": 25.7}, "PBEsol against r²SCAN": {"on_each_member's_sign": {"agree": 2, "disagree": 0, "too_close_to_tell": 1}, "on_each_pair's_order": {"agree": 3, "disagree": 0}, "mean_difference": 0.0, "mean_absolute_difference_as_percent_of_the_mean_size": 14.3, "mean_absolute_difference_in_changes_between_members_as_percent_of_their_mean_size": 14.3}}}]}